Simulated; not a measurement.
{"formula": "TiB", "space_group": "Pnma", "property": "dilute substitutional solute", "of": {"solute": "Al"}, "method": {"name": "r²SCAN supercell, relaxed in a fixed cell and corrected for its strain", "program": "dft", "known_error": "In pure non-magnetic metals, plain r²SCAN missed 22 measured heats of solution by 0.13 eV on average and up to 0.5, 32 changes of volume by 0.6 Å³ and up to 3.8, with transition metals' the worst, and 18 bindings with a vacancy by 0.07 eV and up to 0.2, and all three heats at saturation were 0.3 to 0.7 eV too high; no compound was checked."}, "notes": ["One atom of Al took the place of one of B or Ti in a supercell of 96 atoms that repeats every 11.0 Å, and the atoms were relaxed in the fixed cell. Each of two unlike sites was calculated."], "values": {"replaces": "B", "heat_of_solution_from_its_element_eV": 1.3, "chemical_potential_of_the_replaced_atom_for_that_heat_from_its_element_eV": -1.79, "replaces_at_saturation": "Ti", "heat_of_solution_at_saturation_eV": 2.01, "change_of_volume_Å3_per_solute_atom": 11.2}, "structure": {"cell": {"a": 6.102, "b": 3.048, "c": 4.557}, "sites": [["Ti", "4c", 0.1776, 0.25, 0.1225], ["B", "4c", 0.0301, 0.25, 0.5995]], "relaxed_in": "r²SCAN", "starting_structure": "a measured one from the Crystallography Open Database"}, "ground_state": {"method": "r²SCAN", "program": "dft", "energy_above_hull_meV_per_atom": 0, "magnetic_order": "none"}, "notes_on_the_results": {"notes": ["Its heat of solution on B is 1.30 eV, counted from fcc Al (space group Fm-3m). That is for the growth of the host that favours the solute most, with a chemical potential, counted from the element at 0 K, of −1.79 eV for B, in equilibrium with elemental Ti. The heat would be 1.32 eV on Ti, in the growth that favours each. So those differences needn't be site preferences. The Al prefers the site of B to that of Ti by 0.21 eV where the host is grown poorest in B, and the site of Ti to that of B by 0.17 eV where it is poorest in Ti. At saturation the heat on Ti is 2.01 eV, with chemical potentials, counted from the elements at 0 K, of −0.69 eV for Al and −0.19 eV for Ti, in equilibrium with solid TiAl from the Materials Project and solid Ti₃B₄ from the Materials Project. The higher the heat at saturation, the less dissolves.", "With the Al on B, relaxing moves the nearest atoms: 2 B by 0.16 Å outwards. The Al ends 0.18 Å off the site, and as nearest neighbours has 2 B at 2.07 Å and 4 Ti at 2.45 Å. By the cell's stress and the host's bulk modulus, each atom of Al would swell the crystal by 11.2 Å³, or 106% of a mean atom's volume. For the fixed cell's strain, 0.06 eV has been taken off its energy there. For a large misfit, larger cells changed the heats by up to 0.2 eV in our three tests, and may change them by more. This state has no moments, and no run started with one on the solute.", "On Ti the Al would change the volume by −1.6 Å³, and has 7 B at 2.34 to 2.63 Å.", "No site between the atoms was calculated. Each cell was relaxed again after the Al had been pushed 0.3 Å off its place, so that no symmetry could hold it. That gained no more than 0.02 eV. A lower form may still have been missed. Zero-point motion and the entropy of vibrations are left out."]}, "run_times": {"this_property": ["Choice of a supercell: 2 s on 16 vCPUs (Intel Xeon).", "r²SCAN single point, 7 runs: from 7 s (8 atoms, 2,304 k-points) to 6.0 min (96 atoms, 192 k-points) on 16 vCPUs, summing to 15 min.", "r²SCAN relaxation in a fixed cell, 6 runs (96 atoms, 3×3×3 k-mesh): from 93 s (4 steps) to 3.4 min (5 steps) on 16 vCPUs (AMD EPYC), summing to 14 min.", "Together these used 7.6 vCPU-hours.", "Its runs, timed or not, include those on the perfect crystal, but not any shared ones behind its elements' energies and its competing phases."]}}